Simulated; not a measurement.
{"material": "amorphous Al₅₆B₂₂Y₂₂ oxide", "nominal_atomic_percent": {"Al": 22.4, "B": 8.8, "O": 60.0, "Y": 8.8}, "how_its_cells_were_made": "The learned potential PET-MAD-S 1.6 cooled 6 melts of about 100 atoms (starting temperature 3800 to 4200 K) at 100 to 120 K/ps, with its pressure corrected to DFT's, to 45% of their starting temperature, and then to 300 K in a few ps. VASP, in r²SCAN+rVV10 without spin, then relaxed each glass's atoms and volume at 0 K. Springs kept the hot anions from pairing. So fast a quench leaves more disorder than a real glass has, and the composition may really crystallise or unmix.", "cell": "Number 3 of 6. One cell's values scatter about the glass's.", "atoms_in_the_cell": {"Al": 22, "B": 9, "O": 60, "Y": 9}, "structure": {"method": "A learned potential's quench, last relaxed in r²SCAN+rVV10 by our DFT code.", "cubic_cell_side_angstrom": 10.606, "positions_angstrom": {"Al": [[9.03, 5.13, 2.95], [3.75, 7.67, 5.56], [0.3, 3.37, 7.88], [5.65, 9.93, 4.99], [6.4, 3.8, 1.34], [1.1, 8.28, 6.93], [9.29, 0.66, 6.61], [1.15, 4.04, 2.37], [4.83, 6.21, 8.39], [0.57, 10.12, 0.63], [9.31, 7.32, 7.81], [7.55, 5.35, 5.75], [2.4, 1.15, 2.51], [5.28, 1.25, 1.75], [9.88, 0.03, 3.3], [2.61, 6.38, 2.73], [5.51, 6.06, 3.56], [1.08, 0.2, 8.39], [9.09, 1.88, 0.95], [7.67, 2.45, 3.45], [10.43, 7.73, 2.24], [6.47, 8.01, 7.39]], "B": [[6.42, 8.6, 2.73], [7.38, 9.44, 8.89], [2.88, 2.12, 8.48], [6.85, 9.68, 0.56], [8.74, 3.12, 6.16], [4.99, 3.43, 7.28], [6.39, 1.35, 6.82], [3.71, 7.18, 0.05], [10.5, 3.53, 10.2]], "O": [[7.78, 9.38, 10.23], [0.54, 4.77, 6.95], [1.81, 9.88, 7.05], [3.67, 6.96, 1.38], [8.08, 2.82, 5.04], [7.58, 2.57, 0.41], [9.52, 10.5, 5.03], [9.85, 2.42, 6.58], [5.02, 2.73, 0.82], [6.65, 4.96, 0.04], [6.18, 9.79, 3.32], [6.64, 7.41, 3.35], [1.11, 7.19, 3.3], [0.96, 4.19, 9.67], [3.78, 8.37, 10.07], [7.76, 6.77, 6.75], [10.17, 7.69, 6.18], [8.19, 8.74, 8.04], [3.61, 0.98, 8.23], [0.9, 0.15, 2.43], [10.06, 0.06, 7.99], [2.4, 4.76, 3.68], [8.21, 4.15, 6.91], [5.14, 4.78, 2.4], [9.4, 8.96, 2.95], [0.47, 8.35, 0.74], [7.63, 0.96, 7.03], [3.73, 0.43, 1.62], [8.77, 5.92, 4.52], [10.45, 4.27, 3.46], [5.98, 2.03, 3.17], [4.8, 7.25, 6.94], [2.17, 7.22, 6.07], [7.74, 4.02, 2.58], [6.12, 0.18, 0.61], [6.62, 8.56, 1.36], [6.1, 9.67, 8.52], [6.03, 5.07, 4.92], [2.97, 1.6, 4.12], [9.64, 3.08, 9.2], [3.36, 3.16, 9.11], [1.76, 10.56, 10.0], [10.28, 3.29, 0.92], [2.21, 2.76, 1.8], [4.0, 9.4, 5.23], [6.25, 7.05, 8.97], [3.98, 6.83, 4.0], [6.7, 8.91, 5.84], [5.95, 2.42, 7.63], [3.63, 6.07, 9.74], [4.06, 3.17, 6.33], [5.53, 0.87, 5.85], [9.79, 0.45, 0.37], [0.45, 7.78, 8.46], [5.34, 4.59, 7.92], [1.67, 5.41, 1.34], [1.55, 1.99, 7.96], [9.33, 6.39, 1.71], [8.86, 1.39, 2.7], [9.15, 6.24, 9.27]], "Y": [[4.09, 10.39, 10.0], [0.68, 5.73, 5.13], [4.2, 3.49, 4.15], [3.2, 0.69, 6.06], [8.51, 8.25, 4.91], [7.62, 6.84, 0.04], [3.39, 4.13, 0.37], [7.41, 3.62, 9.06], [0.63, 6.44, 10.09]]}}, "density": {"method": "The volume that VASP's r²SCAN+rVV10 gave after the learned potential's quench.", "known_error": "It was 4% from the measured density (root mean square) in 45 oxide glasses and dense films.", "g_per_cm3": 3.41}, "thermal_conductivity": {"method": "Calculated by the harmonic theory of Allen and Feldman, in r²SCAN+rVV10 without spin, by our plane-wave PAW DFT code. That relaxed the cell's atoms again at its volume, to 0.003 eV/Å, and found its force constants by perturbation theory, at 500 eV and Γ. They were interpolated to 4×4×4 wavevectors, with the long-ranged forces of the Born charges. A mode's diffusivity sums its couplings to the others by the heat flux, and we gave that sum's delta function a Gaussian's standard deviation of 1.4 meV, which is four spacings of the lower half of the modes. The modes have Bose–Einstein statistics, and the structure is frozen at every temperature. Anharmonicity, the long free paths of sound waves, any electrons' heat and a film's interfaces are left out.", "known_error": "It usually reads low, and it failed its check on films. For about 55 bulk oxide glasses at room temperature, it gave a median 0.8 of the measured value, and 0.65 to 1.1 for eight in ten. About a quarter of those were measured as diffusivities, which we multiplied by our own heat capacities. For 19 oxide and nitride films the median was 0.8 too, but that range was 0.5 to 1.6, and it predicted the changes between one laboratory's films no better than assuming none. In–Zn and In–Ga–Zn oxides read 0.45 to 0.75, and no oxide of Hf or Zr could be checked. Other temperatures are nearly unchecked, and the cold values can be much lower still, as Si₃N₄'s was at 100 K.", "at_300_k_w_per_m_k": 0.927, "along_x_y_and_z_at_300_k_w_per_m_k": [0.894, 0.921, 0.967], "by_temperature_w_per_m_k": {"100 K": 0.437, "150 K": 0.625, "200 K": 0.76, "250 K": 0.857, "300 K": 0.927, "400 K": 1.02, "500 K": 1.07, "600 K": 1.1}}, "dielectric_response": {"method": "Perturbation theory in r²SCAN+rVV10 by our DFT code, on a shifted 2×2×2 mesh, with the ions' part from the harmonic modes at Γ. One soft mode can dominate that part in a cell.", "known_error": "These weren't themselves checked against measurements. In 356 oxide cells both constants were a median 2% above those of a method in VASP, whose static constant erred by about 25% against measured oxides. That one was 1.6 to 1.8 times too high for five of nine films with much La or Zr, and only 0.4 to 0.6 of the four highest measured constants, those of Nb₂O₅, SrTa₂O₆, LaLuO₃ and a bismuth borate.", "electronic_dielectric_constant": 2.91, "static_dielectric_constant": 9.94, "mean_born_charges_e": {"Al": 2.73, "B": 2.18, "O": -1.87, "Y": 3.61}}, "run_times": ["r²SCAN+rVV10 relaxation, perturbation theory with a field and Allen–Feldman sums in our DFT code (100 atoms): 432 s on 16 vCPUs (AMD EPYC)."]}